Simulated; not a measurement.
{"material": "amorphous SiO₂/largely crystalline HfO₂ with an oxide layer of 50% Ca and 50% Pb", "family": "dipole layers between amorphous silica and largely crystalline hafnia", "design": {"dopant": "Ca", "codopant": "Pb", "share": 50}, "added_cations_1e14_per_cm2": {"Ca": 3.63, "Pb": 3.63}, "method": "Learned potentials made this structure. NEP89 quenched the two films, and PET-MAD relaxed them, and then, with every mass set to 25 u, melted the middle of the stack at 5000 K, held it at 3200 K for 4.5 ps, cooled it to 1400 K in 9 ps and then to 100 K, and relaxed it. r²SCAN at 500 eV (PAW, Γ point, dipole correction) then relaxed it for up to 12 steps, towards 0.12 eV/Å. Atoms tagged 0 stayed where the potentials put them, and those tagged 2 moved as one body. The undoped stacks' and crystalline oxides' values were calculated beforehand in the DFT code, with the same PAW files. A threshold shift is the vacuum step of a blank, which is the same stack with a layer of HfO₂, less this stack's.", "check_against_measurements": "This method missed its check: for six elements, differences between mean shifts were 0.32 V off, where 0.25 was allowed and predicting no change gives 0.44. That supports a large change's direction, and not its size. The other quantities are unchecked. No measured shift was compared for Ca. No measured shift was compared for Pb.", "limits": "There is no silicon channel, gate metal or fixed charge, and the layer was put at the interface by hand. The potentials have no explicit long-range electrostatics. PET-MAD's energies favour large dipoles more than r²SCAN's do, so it probably exaggerates differences between layers. The slab's free faces can set its gap. The melt's height is fixed by an assumed volume for each oxide, which the added thickness mostly repeats.", "note": "This is one small glass. Its step scatters from glass to glass by 0.6 to 1.2 V, depending on the layer, so only the mean of many is a prediction. A state's shares are as the DFT code divides it among the atoms, and another division would give other shares.", "zero_of_the_shifts": "The blank only adds HfO₂ to HfO₂, which should shift nothing, yet its vacuum step lies 0.26 ± 0.05 V from that of the stack with no layer, for an unknown cause. So the zero of these shifts is unsure by about that much, and those from the blank were mostly more negative than the measured ones.", "threshold_shift_of_all_cells_V": {"mean": -0.841, "standard_error": 0.073, "cells": 128, "mean_from_the_stack_with_no_layer": -0.576}, "r2SCAN": {"vacuum_step_hafnia_less_silica_eV": -0.682, "slab_gap_eV": 4.119, "highest_filled_state_shares": {"O": 0.95, "Si": 0.0, "Hf": 0.05, "Ca": 0.0, "Pb": 0.0}, "lowest_empty_state_shares": {"O": 0.43, "Si": 0.03, "Hf": 0.06, "Ca": 0.05, "Pb": 0.43}, "threshold_shift_V": -0.372, "largest_force_left_eV_per_angstrom": 0.643, "dopants": {"Ca": {"effective_coordination_number": 4.3, "oxygen_bond_angstrom": 2.326, "share_of_its_oxygens_on_Si": 0.43, "share_of_its_oxygens_on_Hf": 0.71}, "Pb": {"effective_coordination_number": 3.41, "oxygen_bond_angstrom": 2.338, "share_of_its_oxygens_on_Si": 0.54, "share_of_its_oxygens_on_Hf": 0.54}}, "Si_O_Si_bridges": 42, "oxygens_on_one_Si": 14, "O_O_bonds": 0}, "structure_from_the_learned_potentials": {"cell_angstrom": [10.5, 10.5, 29.0], "elements": "O Si O O O Si Si Si Si O O Si O O Si O O Si O O O Si O O O O O Si Si Si O O O O O Si O Si O Si O O O Si Si O O O Si Si O O Si O Si O O O O O O Si O O Si O O O O O O Si Hf O O Hf O Hf O Hf O O Hf O Hf O O O O O Hf Hf Hf O O Hf O O O Hf O Hf O Hf O O O O Hf Hf Hf Hf O Hf O O O Hf O O O O O Hf O Hf O O O O Hf O O O O Hf O O O O O Hf O O Ca Pb Ca O O Pb O O O Ca Pb O O O Ca Pb", "tags": "0001011010000111101011011110001101000101110000011001111010000110010101112222112111222211111122212211222211112211122221122121221111122111212222111111111111111111", "positions_angstrom": [[9.705, 2.914, 5.259], [5.353, 4.503, 6.67], [2.316, 9.972, 5.783], [6.161, 3.607, 10.588], [0.91, 6.389, 7.599], [9.678, 6.704, 11.758], [5.724, 8.849, 10.773], [0.956, 6.766, 6.0], [2.866, 8.49, 10.625], [6.154, 0.969, 7.865], [7.594, 1.298, 5.697], [10.492, 2.656, 8.409], [0.578, 3.699, 7.314], [7.159, 8.51, 10.106], [5.117, 2.431, 11.023], [1.84, 7.4, 9.98], [2.494, 9.941, 9.945], [9.18, 1.547, 6.035], [5.454, 10.245, 10.069], [6.654, 5.392, 6.29], [1.463, 3.288, 11.811], [1.524, 0.436, 14.408], [1.204, 1.643, 8.787], [0.533, 10.398, 13.229], [2.783, 8.696, 12.209], [6.015, 1.455, 11.95], [0.298, 5.512, 11.624], [7.882, 5.614, 7.296], [3.874, 9.891, 6.32], [2.011, 6.292, 8.785], [4.533, 6.623, 14.329], [6.501, 6.113, 10.057], [5.508, 2.968, 6.152], [4.405, 7.998, 10.335], [10.183, 0.298, 5.686], [0.75, 9.684, 6.249], [4.953, 0.424, 5.617], [7.708, 7.127, 9.57], [9.308, 1.839, 7.634], [2.658, 3.053, 12.894], [0.066, 10.35, 10.477], [4.006, 3.032, 12.021], [0.666, 5.363, 5.177], [6.073, 1.426, 6.299], [3.725, 6.947, 6.482], [9.153, 5.271, 6.451], [5.13, 4.514, 8.291], [1.925, 4.876, 9.592], [0.844, 4.304, 10.695], [10.303, 4.247, 5.992], [4.221, 5.457, 6.025], [10.216, 3.483, 9.808], [1.141, 0.037, 9.257], [10.382, 8.16, 12.088], [6.316, 4.65, 9.394], [3.804, 10.355, 7.884], [8.641, 10.244, 12.223], [2.442, 7.147, 5.546], [4.506, 8.368, 6.245], [0.769, 9.697, 7.882], [0.193, 8.203, 5.783], [10.147, 9.783, 11.974], [5.889, 8.885, 12.372], [7.91, 7.113, 7.946], [4.909, 0.551, 8.834], [2.54, 9.761, 14.949], [7.689, 4.542, 8.517], [4.415, 1.892, 9.653], [3.37, 6.848, 8.079], [2.413, 1.645, 13.689], [9.12, 6.774, 10.221], [5.834, 10.387, 18.293], [0.842, 6.599, 23.385], [0.834, 2.597, 21.816], [0.842, 5.122, 22.001], [4.34, 1.345, 23.397], [9.537, 3.935, 20.125], [0.932, 8.241, 19.435], [2.591, 5.448, 23.817], [0.78, 2.578, 19.718], [5.068, 8.739, 17.735], [0.545, 6.261, 19.262], [6.089, 4.008, 22.291], [6.092, 0.197, 23.823], [0.838, 1.342, 23.396], [7.838, 10.376, 22.002], [9.619, 8.988, 20.15], [4.514, 3.391, 18.122], [4.093, 5.895, 19.502], [8.566, 7.161, 18.082], [2.336, 5.36, 18.603], [4.202, 2.108, 19.6], [7.84, 6.598, 23.387], [4.336, 7.846, 21.809], [0.84, 10.377, 21.995], [6.669, 2.086, 16.059], [2.588, 2.639, 23.771], [7.835, 2.598, 21.811], [2.518, 3.85, 20.136], [6.618, 7.57, 17.093], [6.092, 7.888, 23.764], [7.839, 1.347, 23.395], [4.341, 10.373, 22.008], [2.59, 4.006, 22.295], [9.648, 1.422, 19.425], [4.288, 0.199, 18.872], [6.352, 1.252, 19.248], [8.155, 2.137, 17.358], [6.09, 9.26, 22.292], [9.589, 9.263, 22.281], [7.791, 8.294, 19.727], [4.262, 4.982, 15.365], [7.57, 7.934, 15.468], [4.34, 6.593, 23.392], [2.584, 7.891, 23.762], [9.582, 2.642, 23.773], [7.836, 7.848, 21.802], [9.518, 5.241, 18.337], [2.618, 9.052, 20.205], [9.591, 5.453, 23.815], [4.339, 5.122, 22.002], [5.655, 0.582, 16.769], [9.59, 7.893, 23.752], [4.286, 7.948, 19.559], [4.336, 2.594, 21.812], [2.588, 9.259, 22.287], [5.603, 5.858, 16.825], [2.605, 7.432, 18.356], [0.503, 9.103, 17.688], [6.003, 9.174, 20.208], [5.715, 4.925, 18.726], [9.591, 0.198, 23.813], [6.09, 5.447, 23.815], [6.354, 6.883, 19.218], [0.703, 3.879, 18.117], [7.921, 2.569, 19.463], [2.585, 0.196, 23.816], [2.68, 5.058, 16.647], [7.839, 5.125, 22.0], [0.842, 7.847, 21.798], [6.087, 2.639, 23.766], [9.588, 4.01, 22.296], [6.084, 3.641, 20.228], [2.256, 1.489, 19.026], [6.705, 7.137, 13.527], [0.84, 3.805, 15.734], [9.594, 0.39, 17.42], [7.318, 1.2, 14.478], [9.997, 5.524, 16.441], [2.414, 7.634, 13.982], [8.614, 6.371, 12.874], [7.379, 9.561, 18.114], [5.594, 3.541, 15.252], [2.614, 10.223, 17.299], [5.263, 0.128, 13.631], [2.821, 4.195, 14.036], [7.671, 4.397, 18.366], [0.781, 0.971, 15.759], [9.748, 7.65, 16.037], [8.228, 1.843, 12.503]]}, "structure_after_r2SCAN": {"cell_angstrom": [10.5, 10.5, 29.0], "elements": "O Si O O O Si Si Si Si O O Si O O Si O O Si O O O Si O O O O O Si Si Si O O O O O Si O Si O Si O O O Si Si O O O Si Si O O Si O Si O O O O O O Si O O Si O O O O O O Si Hf O O Hf O Hf O Hf O O Hf O Hf O O O O O Hf Hf Hf O O Hf O O O Hf O Hf O Hf O O O O Hf Hf Hf Hf O Hf O O O Hf O O O O O Hf O Hf O O O O Hf O O O O Hf O O O O O Hf O O Ca Pb Ca O O Pb O O O Ca Pb O O O Ca Pb", "tags": "0001011010000111101011011110001101000101110000011001111010000110010101112222112111222211111122212211222211112211122221122121221111122111212222111111111111111111", "positions_angstrom": [[9.705, 2.914, 5.259], [5.353, 4.503, 6.67], [2.316, 9.972, 5.783], [6.225, 3.542, 10.554], [0.91, 6.389, 7.599], [9.59, 6.764, 11.755], [5.636, 8.814, 10.636], [0.956, 6.766, 6.0], [2.803, 8.515, 10.598], [6.154, 0.969, 7.865], [7.594, 1.298, 5.697], [10.492, 2.656, 8.409], [0.578, 3.699, 7.314], [7.019, 8.578, 9.839], [5.059, 2.466, 11.004], [1.785, 7.414, 9.956], [2.403, 9.981, 9.973], [9.18, 1.547, 6.035], [5.374, 10.299, 10.141], [6.654, 5.392, 6.29], [1.342, 3.286, 11.747], [1.527, 0.584, 14.074], [1.204, 1.643, 8.787], [0.468, 10.52, 12.974], [2.803, 8.691, 12.174], [5.8, 1.506, 12.078], [0.129, 5.51, 11.613], [7.882, 5.614, 7.296], [3.874, 9.891, 6.32], [2.011, 6.292, 8.785], [4.058, 6.6, 14.0], [6.479, 6.101, 10.086], [5.508, 2.968, 6.152], [4.304, 8.032, 10.163], [10.183, 0.298, 5.686], [0.75, 9.684, 6.249], [4.953, 0.424, 5.617], [7.627, 7.167, 9.535], [9.308, 1.839, 7.634], [2.641, 3.041, 12.701], [-0.109, 10.32, 10.336], [3.929, 3.33, 11.77], [0.666, 5.363, 5.177], [6.073, 1.426, 6.299], [3.725, 6.947, 6.482], [9.153, 5.271, 6.451], [5.13, 4.514, 8.291], [1.862, 4.899, 9.613], [0.744, 4.328, 10.672], [10.303, 4.247, 5.992], [4.221, 5.457, 6.025], [10.139, 3.505, 9.766], [1.084, 0.048, 9.237], [10.344, 8.184, 12.099], [6.318, 4.629, 9.394], [3.804, 10.355, 7.884], [8.521, 10.125, 12.197], [2.442, 7.147, 5.546], [4.506, 8.368, 6.245], [0.769, 9.697, 7.882], [0.193, 8.203, 5.783], [10.04, 9.798, 11.85], [5.858, 8.627, 12.195], [7.91, 7.113, 7.946], [4.909, 0.551, 8.834], [2.406, 9.88, 14.748], [7.689, 4.542, 8.517], [4.409, 1.914, 9.609], [3.37, 6.848, 8.079], [2.621, 1.501, 13.224], [9.016, 6.894, 10.253], [5.389, 10.886, 17.861], [0.36, 7.12, 22.816], [0.352, 3.118, 21.248], [0.36, 5.643, 21.432], [3.858, 1.866, 22.829], [9.107, 4.45, 19.576], [0.452, 8.781, 18.882], [2.11, 5.97, 23.249], [0.308, 3.094, 19.15], [4.554, 9.271, 17.243], [0.017, 6.807, 18.647], [5.608, 4.53, 21.722], [5.61, 0.718, 23.255], [0.357, 1.863, 22.828], [7.356, 10.897, 21.434], [9.137, 9.492, 19.612], [4.128, 3.996, 17.386], [3.589, 6.4, 18.956], [8.009, 7.662, 17.484], [1.817, 5.902, 18.064], [3.754, 2.75, 18.992], [7.359, 7.119, 22.819], [3.855, 8.367, 21.241], [0.358, 10.898, 21.427], [6.44, 2.465, 15.578], [2.107, 3.16, 23.203], [7.354, 3.12, 21.243], [2.073, 4.379, 19.563], [6.137, 8.118, 16.572], [5.611, 8.409, 23.196], [7.358, 1.868, 22.827], [3.859, 10.894, 21.44], [2.108, 4.528, 21.727], [9.224, 1.909, 18.858], [3.868, 0.84, 18.398], [6.004, 1.773, 18.684], [7.855, 2.75, 16.866], [5.608, 9.781, 21.724], [9.107, 9.784, 21.713], [7.342, 8.818, 19.153], [3.965, 5.068, 15.213], [6.795, 8.28, 14.767], [3.859, 7.114, 22.824], [2.102, 8.412, 23.194], [9.101, 3.164, 23.205], [7.354, 8.369, 21.234], [9.024, 5.78, 17.708], [2.156, 9.608, 19.628], [9.109, 5.974, 23.246], [3.858, 5.643, 21.433], [5.254, 1.09, 16.293], [9.109, 8.415, 23.184], [3.8, 8.43, 19.032], [3.855, 3.116, 21.244], [2.107, 9.78, 21.719], [5.214, 6.351, 16.378], [2.13, 7.946, 17.826], [0.112, 9.772, 17.261], [5.549, 9.777, 19.597], [5.293, 5.505, 18.267], [9.11, 0.72, 23.244], [5.609, 5.968, 23.247], [5.839, 7.431, 18.759], [0.21, 4.405, 17.556], [7.525, 3.077, 18.938], [2.104, 0.718, 23.248], [2.159, 5.552, 16.135], [7.358, 5.647, 21.431], [0.361, 8.369, 21.23], [5.605, 3.16, 23.198], [9.106, 4.532, 21.728], [5.504, 4.101, 19.665], [1.831, 2.111, 18.408], [6.206, 6.66, 13.18], [0.413, 4.199, 15.232], [9.231, 0.897, 16.691], [7.483, 1.28, 14.438], [9.42, 5.94, 15.8], [2.097, 7.728, 13.938], [8.489, 6.55, 12.885], [6.903, 10.03, 17.528], [5.601, 4.014, 14.674], [2.21, 10.711, 16.956], [5.216, -0.257, 13.645], [2.663, 4.015, 13.978], [7.21, 4.936, 17.929], [0.756, 1.381, 15.26], [9.008, 7.796, 14.671], [8.085, 1.772, 12.363]]}, "run_times": ["melt and quench of 2 cells with the learned potential PET-MAD, 64 runs (160 atoms): 2,418 to 5,605 s each on 4 vCPUs (AMD EPYC, Intel Xeon).", "r²SCAN relaxation, 128 runs (160 atoms): 101 to 1,026 s each on 16 vCPUs (AMD EPYC, Intel Xeon).", "HSE06 single point, 4 runs (160 atoms): 413 to 654 s each on 16 vCPUs (AMD EPYC)."]}